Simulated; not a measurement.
{"formula": "Mg4CdTe5", "space_group": "P3m1", "property": "piezoelectric response", "method": {"name": "r²SCAN+rVV10, from the Berry phases and stresses of strained cells, the Born charges and the vibrations at Γ, at 0 K, with the response to a field in r²SCAN", "program": "dft", "known_error": "In our tests of r²SCAN on three crystals like wurtzite, d₃₃ was 2 to 20% from the measured one, and a soft crystal's coefficients, or those whose electrons' and atoms' parts largely cancel, can be much further off."}, "notes": ["The coefficients are the independent ones of one domain, in Voigt's notation, with x along a and y in the plane of a and b. e is for a held strain, and d for a free crystal.", "The values leave out spin–orbit coupling.", "The remaining notes are on the crystal's structure and ground state.", "The gap in r²SCAN+rVV10 is typically 20 to 30% too narrow, by our tests.", "With spin–orbit coupling a gap in r²SCAN+rVV10 is usually too narrow, so it needn't be nearer the real one than the gap without."], "caution": "Some of these results are doubtful; see the notes after them.", "values": {"largest_longitudinal_e_C_per_m2": 0.24, "largest_longitudinal_d_pC_per_N": 6.6, "largest_shear_d_pC_per_N": 9.9, "size_of_hydrostatic_d_pC_per_N": 0.1, "largest_longitudinal_g_mV_m_per_N": 90.8, "largest_thickness_coupling_k2_percent": 1.3, "largest_shear_thickness_coupling_k2_percent": 2.2, "largest_clamped_film_e31f_C_per_m2": 0.23, "largest_harvesting_figure_GPa": 0.7, "e_C_per_m2": {"e15": 0.1, "e22": 0.01, "e31": 0.12, "e33": -0.24}, "d_pC_per_N": {"d15": 9.2, "d22": 0.2, "d31": 3.3, "d33": -6.6}, "elastic_constants_GPa": {"C11": 57.6, "C12": 32.9, "C13": 27.1, "C33": 64.1, "C44": 10.9, "C14": 0.0}}, "structure": {"cell": {"a": 4.57, "c": 37.234}, "sites": [["Mg", "1a", 0, 0, 0], ["Mg", "1a", 0, 0, 0.199], ["Mg", "1a", 0, 0, 0.3981], ["Mg", "1a", 0, 0, 0.5997], ["Mg", "1a", 0, 0, 0.8012], ["Mg", "1b", "1/3", "2/3", 0.0995], ["Mg", "1b", "1/3", "2/3", 0.2986], ["Mg", "1b", "1/3", "2/3", 0.9005], ["Cd", "1b", "1/3", "2/3", 0.498], ["Cd", "1b", "1/3", "2/3", 0.6995], ["Te", "1a", 0, 0, 0.124], ["Te", "1a", 0, 0, 0.323], ["Te", "1a", 0, 0, 0.5247], ["Te", "1a", 0, 0, 0.7261], ["Te", "1a", 0, 0, 0.925], ["Te", "1b", "1/3", "2/3", 0.0245], ["Te", "1b", "1/3", "2/3", 0.2235], ["Te", "1b", "1/3", "2/3", 0.4221], ["Te", "1b", "1/3", "2/3", 0.6236], ["Te", "1b", "1/3", "2/3", 0.8254]], "relaxed_in": "r²SCAN+rVV10", "starting_structure": "a calculated one from the Alexandria database"}, "ground_state": {"method": "r²SCAN+rVV10", "program": "dft", "energy_above_hull_meV_per_atom": 1, "magnetic_order": "none"}, "notes_on_the_results": {"notes": ["The longitudinal e is largest in size along c, at −0.24 C/m². Of that, +0.49 comes from the electrons with the atoms held, and −0.73 from the atoms' shifts, to which the vibration at 244 cm⁻¹ (86% Mg and 13% Te, by kinetic energy) gives −0.52.", "A plate's most nearly longitudinal thickness vibration has a coupling k² of up to 1.3%, with the plate's normal along c. Along it, the static permittivity with the cell held is 8.0, and the stiffness against stretching is 64 GPa. A shear thickness vibration's k² is up to 2.2%, with the normal along (x, y, z) = (0.00, 0.53, 0.85). Its motion is along (x, y, z) = (0.00, 0.89, −0.45), with an e of 0.16 C/m² in size and a stiffness at zero field of 15.4 GPa. The static permittivity along that normal is 7.9.", "In a film that its substrate holds in the plane, the transverse coefficient e₃₁,f, which is the charge on its faces for a stretch in the plane, is up to 0.23 C/m² in size, with the film's normal along c. With that normal, e₃₁,f is +0.23 C/m² for any stretch in the plane. Of the +0.23, −0.45 comes from the electrons with the atoms held, and +0.68 from the atoms' shifts, to which the vibration at 244 cm⁻¹ (86% Mg and 13% Te, by kinetic energy) gives +0.48. The harvesting figure e₃₁,f²/ε is up to 0.7 GPa, with the normal along c, where the film's relative permittivity is 8.1.", "In size, the largest longitudinal d is 6.6 pC/N, along c. The largest voltage coefficient g of a plate with electrodes on its faces, which is d over the free crystal's permittivity, both along its normal, is 90.8 mV m/N, along c. The largest shear coefficient of any cut is 9.9 pC/N in size, with the field along (x, y, z) = (0.00, 0.51, 0.86), and the shear in a plane that contains the field. The hydrostatic coefficient, which is the polarisation that an equal pressure on all sides gives, is 0.1 pC/N in size. For a field along the polar axis, in whichever sense gives the larger result, the least of the three principal strain coefficients is −3.3 pC/N.", "The lowest vibration at Γ, at 14 cm⁻¹, is too near zero to tell whether the crystal would distort.", "The remaining notes are on the crystal's structure and ground state.", "The ground state's band edges weren't searched for again with spin–orbit coupling, so its gap with that may be too wide."]}, "run_times": {"this_property": ["r²SCAN+rVV10 finite-difference Γ-point phonons with their ground state (20 atoms, 36 k-points): 4.3 min on 16 vCPUs (AMD EPYC).", "r²SCAN DFPT permittivity and Born charges with their ground state (20 atoms, 36 k-points, further k-points of its own for the field's response): 4.5 min on 4 vCPUs (AMD EPYC 9R45).", "r²SCAN+rVV10 single point with Berry-phase polarisation (20 atoms, 36 k-points): 3.4 min on 4 vCPUs (AMD EPYC).", "r²SCAN+rVV10 single point with Berry-phase polarisation, 4 runs (20 atoms, 36 k-points): 92 s to 1.8 min each on 16 vCPUs (AMD EPYC), summing to 6.6 min.", "Together these used 3.4 vCPU-hours."]}}